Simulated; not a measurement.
{"formula": "PuSn2", "space_group": "I4_1/amd", "property": "orbital make-up of the electronic states", "method": {"name": "r²SCAN, with Löwdin's projections of the states", "program": "our DFT code", "known_error": "In our tests on 61 crystals, our DFT code and VASP agreed within 0.05 eV on a centre and 1 point on a share nine times in ten, but another choice of orbitals often changes a share by 10 to 60% of itself, and typically moves a centre by 0.1 eV, or by 0.3 for an early metal's d and 0.7 for a metal's p."}, "notes": ["Our DFT code projects the states on free atoms' orbitals, made orthogonal by Löwdin's method, and our own script averages over energy, so counts and shares are approximate.", "A shell's centre is the mean energy of the middle 80% of its filled states, over all its element's atoms, and its marks are the means around their 10% and 90% points. Its count includes its share of the bonds, so a formally empty shell has one too.", "Energies are from the Fermi level, and states are counted down to −12 eV, or −17 for Pu 6d, Sn 5s and Sn 5p. A shell may have gaps between its marks, so its centre is a mean and needn't be a level. Weight in a distant band can pull a mark far out, and the centre too.", "In reality the 5f states of Pu are much changed by spin–orbit coupling and by correlation, which are left out, so their figures are only a rough guide.", "Densities of states are of both spins, and are converged to about 5%, except beside narrow peaks and in dips. Those at the Fermi level are averaged over about 0.1 eV, so beside a steep edge they take in its tail.", "The rest of the states lies in shells that aren't named, such as most elements' outer s, or in no orbital, as between the atoms. Most metals' empty p shells aren't projected on, so their neighbours' counts and shares take in part of that weight.", "The d shell of Pu is wide enough to take in part of the neighbours' states, so its weight in the filled states and at the Fermi level can be too high.", "These states are calculated without spin–orbit coupling, which would split Sn 5p.", "The remaining notes are on the crystal's structure and ground state.", "A partly filled 5f shell has several states in r²SCAN, and a calculation can end in one that is up to 0.1 eV per atom above the lowest, with another gap and another ranking of the magnetic orders. In our tests, r²SCAN's volumes for metals with moments on plutonium ran from 6% too small to 10% too large.", "The ground state's moments on plutonium are the spins alone, without the orbital moments that spin–orbit coupling brings. The real moments on plutonium, and their order, may be quite different, and in many such metals they vanish.", "DFT can miss strong correlation in the 5f bands of plutonium, so the real states at the Fermi level may be quite different.", "r²SCAN can give a metal moments that are too large, or that the real one lacks, and can choose the wrong order."], "caution": "The crystal's structure or ground state is in some doubt; see the notes after the results.", "structure": {"origin_choice": 2, "cell": {"a": 4.613, "c": 29.579}, "sites": [["Pu", "8e", 0, 0.25, 0.2995], ["Sn", "8e", 0, 0.25, 0.1236], ["Sn", "8e", 0, 0.25, 0.7879]], "relaxed_in": "r²SCAN", "starting_structure": "a calculated one from the Materials Project"}, "values": {"filled_shells": {"Pu 6d": {"electrons_per_atom": 2.6, "centre_eV": -3.06, "lower_mark_eV": -7.7, "upper_mark_eV": -0.6}, "Pu 5f": {"electrons_per_atom": 5.5, "centre_eV": -0.89, "lower_mark_eV": -1.7, "upper_mark_eV": -0.2}, "Sn 5s": {"electrons_per_atom": 1.3, "centre_eV": -7.09, "lower_mark_eV": -9.3, "upper_mark_eV": -3.2}, "Sn 5p": {"electrons_per_atom": 2.3, "centre_eV": -2.55, "lower_mark_eV": -6.6, "upper_mark_eV": -0.7}}, "states_at_the_fermi_level_per_eV_per_atom": 0.95, "mean_states_per_eV_per_atom_in_ranges_from_the_fermi_level": {"−1.5 to 0 eV": 1.55, "−0.3 to 0 eV": 1.3, "0 to 0.3 eV": 1.0, "0 to 1.5 eV": 0.77}, "shares_at_the_fermi_level_percent": {"Pu 5f": 68, "Sn 5p": 17, "Pu 6d": 11, "Sn 5s": 3, "the rest": 2}, "states_at_the_fermi_level_per_eV_per_atom_of_its_element": {"Pu 6d": 0.31, "Pu 5f": 1.93, "Sn 5s": 0.036, "Sn 5p": 0.24}}, "ground_state": {"method": "r²SCAN", "program": "our DFT code", "energy_above_hull_meV_per_atom": 10, "magnetic_order": "antiferromagnetic"}, "notes_on_the_results": {"notes": ["Within 1.5 eV of the Fermi level the density of states, per eV and atom and averaged over about 0.1 eV, is highest (1.99) at −1.45 eV. It stays above half of that from −1.78 to −0.03 eV, which reaches beyond those 1.5 eV. Within 1.5 eV of the Fermi level it is lowest (0.47) at +1.20 eV.", "The remaining notes are on the crystal's structure and ground state.", "In its magnetic order, a distortion strains the crystal by up to 0.5% and shifts atoms by up to 0.03 Å, which is averaged out in the structure that is given."]}, "run_times": {"this_property": ["Our DFT code, r²SCAN single point with density of states (24 atoms, 256 k-points, 1,575-point k-mesh for the density of states, spin-polarised): 16 min on 16 vCPUs (AMD EPYC)."]}}